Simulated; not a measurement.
{"formula": "ScCoCuIn", "space_group": "F-43m", "property": "orbital make-up of the electronic states", "method": {"name": "r²SCAN, with Löwdin's projections of the states", "program": "our DFT code", "known_error": "In our tests on 61 crystals, our DFT code and VASP agreed within 0.05 eV on a centre and 1 point on a share nine times in ten, but another choice of orbitals often changes a share by 10 to 60% of itself, and typically moves a centre by 0.1 eV, or by 0.3 for an early metal's d and 0.7 for a metal's p."}, "notes": ["Our DFT code projects the states on free atoms' orbitals, made orthogonal by Löwdin's method, and our own script averages over energy, so counts and shares are approximate.", "A shell's centre is the mean energy of the middle 80% of its filled states, over all its element's atoms, and its marks are the means around their 10% and 90% points. Its count includes its share of the bonds, so a formally empty shell has one too.", "Energies are from the Fermi level, and states are counted down to −12 eV, or −17 for Sc 3d, In 5s and In 5p. A shell may have gaps between its marks, so its centre is a mean and needn't be a level. Weight in a distant band can pull a mark far out, and the centre too.", "Densities of states are of both spins, and are converged to about 5%, except beside narrow peaks and in dips. Those at the Fermi level are averaged over about 0.1 eV, so beside a steep edge they take in its tail.", "The rest of the states lies in shells that aren't named, such as most elements' outer s, or in no orbital, as between the atoms. Most metals' empty p shells aren't projected on, so their neighbours' counts and shares take in part of that weight.", "The d shell of Sc is wide enough to take in part of the neighbours' states, so its weight in the filled states and at the Fermi level can be too high.", "These states are calculated without spin–orbit coupling, which would split In 5p.", "The remaining notes are on the crystal's structure and ground state.", "r²SCAN puts the magnetic metals Cr, Fe and Co too low in energy beside many of their compounds, so one that has been made can seem unstable, most of all where that element is among its competing phases.", "r²SCAN can give a metal moments that are too large, or that the real one lacks, and can choose the wrong order."], "values": {"filled_shells": {"Sc 3d": {"electrons_per_atom": 2.0, "centre_eV": -2.01, "lower_mark_eV": -5.1, "upper_mark_eV": -0.3}, "Co 3d": {"electrons_per_atom": 7.8, "centre_eV": -2.28, "lower_mark_eV": -3.8, "upper_mark_eV": -1.1}, "Cu 3d": {"electrons_per_atom": 9.7, "centre_eV": -3.41, "lower_mark_eV": -4.0, "upper_mark_eV": -2.6}, "In 5s": {"electrons_per_atom": 1.2, "centre_eV": -6.53, "lower_mark_eV": -8.2, "upper_mark_eV": -2.6}, "In 5p": {"electrons_per_atom": 2.9, "centre_eV": -2.97, "lower_mark_eV": -5.5, "upper_mark_eV": -0.8}}, "states_at_the_fermi_level_per_eV_per_atom": 0.43, "mean_states_per_eV_per_atom_in_ranges_from_the_fermi_level": {"−1.5 to 0 eV": 0.67, "−0.3 to 0 eV": 0.47, "0 to 0.3 eV": 0.35, "0 to 1.5 eV": 0.44}, "shares_at_the_fermi_level_percent": {"Sc 3d": 41, "Co 3d": 20, "In 5p": 19, "Cu 3d": 6, "In 5s": 1, "the rest": 13}, "states_at_the_fermi_level_per_eV_per_atom_of_its_element": {"Sc 3d": 0.69, "Co 3d": 0.34, "Cu 3d": 0.11, "In 5s": 0.016, "In 5p": 0.33}}, "structure": {"cell": {"a": 6.35}, "sites": [["Sc", "4a", 0, 0, 0], ["Co", "4c", 0.25, 0.25, 0.25], ["Cu", "4d", 0.75, 0.75, 0.75], ["In", "4b", 0.5, 0.5, 0.5]], "relaxed_in": "r²SCAN", "starting_structure": "a calculated one from the Open Quantum Materials Database"}, "ground_state": {"method": "r²SCAN", "program": "our DFT code", "energy_above_hull_meV_per_atom": 46, "magnetic_order": "antiferromagnetic"}, "notes_on_the_results": {"notes": ["Within 1.5 eV of the Fermi level the density of states, per eV and atom and averaged over about 0.1 eV, is highest (1.32) at −1.30 eV. Within 1.5 eV of the Fermi level it is lowest (0.25) at +1.40 eV."]}, "run_times": {"this_property": ["Our DFT code, r²SCAN single point with density of states (8 atoms, 384 k-points, 2,475-point k-mesh for the density of states, spin-polarised): 33 s on 16 vCPUs (AMD EPYC)."]}}